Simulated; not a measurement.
{"formula": "CrSeS", "space_group": "P-3m1", "property": "Bader charges", "method": {"name": "r²SCAN+rVV10, with Bader's analysis of the density", "program": "our DFT code", "known_error": "In our tests on over 100 crystals, our DFT code's and VASP's mean charges of an element differed by 0.01 e in the median, and by about 0.3 e at most, in perchlorates, where our DFT code's match a calculation with all the electrons."}, "notes": ["A Bader charge is not an oxidation state: in a salt it's usually smaller, and in an alloy it also counts how the atoms share the space.", "Our own script averages the atoms' charges, and gives any maximum of the density on a bond between two like atoms of a non-metal or metalloid to those atoms.", "The remaining notes are on the crystal's structure and ground state.", "Without a U, the gap in r²SCAN+rVV10 of a compound with moments on an open d shell can be several times too narrow.", "r²SCAN+rVV10 can choose the wrong magnetic order, or give one to a crystal that really has none."], "caution": "The crystal's structure or ground state is in some doubt; see the notes after the results.", "structure": {"cell": {"a": 3.214, "c": 12.527}, "sites": [["Cr", "2c", 0, 0, 0.2341], ["Se", "2d", "1/3", "2/3", 0.3635], ["S", "2d", "1/3", "2/3", 0.1224]], "relaxed_in": "r²SCAN+rVV10", "starting_structure": "a calculated one from the Open Quantum Materials Database"}, "values": {"mean_charges_e": {"Cr": 1.22, "Se": -0.53, "S": -0.69}, "mean_basin_volumes_Å3": {"Cr": 9.5, "Se": 24.6, "S": 21.9}}, "ground_state": {"method": "r²SCAN+rVV10", "program": "our DFT code", "energy_above_hull_meV_per_atom": 205, "magnetic_order": "antiferromagnetic", "kind_of_order_is_decided_in_this_method": false}, "notes_on_the_results": {"notes": ["The remaining notes are on the crystal's structure and ground state.", "The magnetic order is undecided, since the states that were compared may fill their orbitals differently.", "In its magnetic order, a distortion strains the crystal by up to 0.7% and shifts atoms by up to 0.02 Å, which is averaged out in the structure that is given."]}, "run_times": {"this_property": ["Our DFT code, r²SCAN+rVV10 single point with Bader charges (24 atoms, 144 k-points, spin-polarised): 70 s on 16 vCPUs (AMD EPYC)."]}}